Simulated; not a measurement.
{"formula": "HfRhIrGa", "space_group": "I-4m2", "property": "relaxed structure and formation energy", "method": {"name": "r²SCAN", "program": "dft", "known_error": "On alloys and other crystals with few anions or none in our tests, it missed measured formation enthalpies by 0.05 eV per atom and volumes by 1.5% on average. Its competing phases and elements may have used one too. Put on one zero, their energies agreed within 0.13 meV per atom in nine of ten, but about one magnetic run in fifty ended in another state."}, "notes": ["A learned potential took the relaxation's first steps, and DFT finished it. No distortion of lower symmetry was looked for, except any that an order of spins or orbitals brings, so the crystal may be unstable against one.", "The values with spin–orbit coupling rest on a further run, with no atom moved. All the others leave it out.", "The hull is built from a list of measured and predicted phases of these elements, in the same method. Most of those were relaxed by a learned potential and then loosely by DFT, which in a few left the potential's cell as it was.", "In our tests the cohesive energies of 22 transition metals missed by 0.4 eV per atom on average, and a compound carries its elements' errors in proportion.", "The states at the Fermi level are averaged over about 0.1 eV.", "The formation energy is relative to hcp Hf, fcc Rh, fcc Ir and α-Ga.", "Our list of phases has no other structure of this formula, so none was compared."], "values": {"formation_energy_eV_per_atom": -0.941, "energy_above_hull_meV_per_atom": 0, "cohesive_energy_eV_per_atom": 6.38, "band_gap_eV": 0.0, "states_at_fermi_level_per_eV_per_atom": 0.21, "unenhanced_sommerfeld_coefficient_mJ_per_K2_per_mol_of_atoms": 0.49, "density_g_per_cm3": 14.61, "volume_Å3_per_atom": 15.44, "magnetic_order": "none", "formation_energy_with_spin_orbit_eV_per_atom": -0.935, "band_gap_with_spin_orbit_eV": 0.0, "states_at_fermi_level_with_spin_orbit_per_eV_per_atom": 0.22, "dimensions_of_bonding": 3, "is_polar": false, "nearest_neighbours_Å": {"Hf–Ir": 2.73, "Hf–Rh": 2.73, "Rh–Ga": 2.73}, "neighbours": {"Hf": "4 Rh at 2.73 Å, 4 Ir at 2.73 Å and 4 Ga at 2.97 Å [cuboctahedron]", "Rh": "4 Hf at 2.73 Å, 4 Ga at 2.73 Å and 4 Ir at 2.97 Å [cuboctahedron]", "Ir": "4 Hf at 2.73 Å, 4 Ga at 2.73 Å and 4 Rh at 2.97 Å [cuboctahedron]", "Ga": "4 Rh at 2.73 Å, 4 Ir at 2.73 Å and 4 Hf at 2.97 Å [cuboctahedron]"}, "lowest_mixture_of_other_formulas": [{"formula": "Ir2HfGa", "space_group": "I4/mmm", "share_of_atoms": 0.5, "formation_energy_eV_per_atom": -0.88, "structure_is_from": "OQMD"}, {"formula": "Rh2HfGa", "space_group": "I4/mmm", "share_of_atoms": 0.5, "formation_energy_eV_per_atom": -0.979, "structure_is_from": "OQMD"}], "energy_above_that_mixture_meV_per_atom": -11}, "structure": {"cell": {"a": 4.203, "c": 6.99}, "sites": [["Hf", "2a", 0, 0, 0], ["Rh", "2c", 0, 0.5, 0.25], ["Ir", "2d", 0, 0.5, 0.75], ["Ga", "2b", 0, 0, 0.5]], "relaxed_in": "r²SCAN", "before_relaxation": {"source": "a calculated one from the Open Quantum Materials Database", "space_group": "I-4m2", "cell": {"a": 4.229, "c": 7.037}, "sites": [["Hf", "2a", 0, 0, 0], ["Rh", "2c", 0, 0.5, 0.25], ["Ir", "2d", 0, 0.5, 0.75], ["Ga", "2b", 0, 0, 0.5]]}}, "notes_on_the_results": {"notes": ["The relaxed crystal is itself among the listed phases, one from Alexandria.", "No lower state came from starting with parallel spins."]}, "run_times": {"relaxation_and_ground_state": ["The learned potential PET-MAD, first guess at the structure, which DFT may not use (4 atoms): 15 s on 4 vCPUs (AMD EPYC).", "r²SCAN single point, 4 runs (4 atoms): from 8 s (144 k-points, spin-polarised) to 14 s (600 k-points, spin-polarised, light settings) on 4 vCPUs (AMD EPYC), summing to 41 s.", "r²SCAN relaxation (4 atoms, 600 k-points, 5 steps): 20 s on 4 vCPUs (AMD EPYC).", "r²SCAN relaxation (4 atoms, 3,456 k-points, 4 steps): 12 s on 16 vCPUs (AMD EPYC).", "r²SCAN single point with band energies (4 atoms, 800 k-points, bands at 301 k-points): 22 s on 4 vCPUs (AMD EPYC).", "r²SCAN single point with density of states (4 atoms, 14×14×14 k-mesh): 28 s on 4 vCPUs (AMD EPYC).", "r²SCAN+SOC single point with density of states (4 atoms, 14×14×14 k-mesh): 33 s on 16 vCPUs (AMD EPYC).", "Together these used 20 vCPU-minutes."]}}